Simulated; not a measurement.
{"formula": "C4H8Cl2O", "space_group": "C2/c", "property": "band gap", "method": {"name": "HSE06, without phonons or spin–orbit coupling, but for the values that name the coupling", "program": "dft", "known_error": "In our tests on crystals of molecules or rare-gas atoms, HSE06's gap was 2 to 4.6 eV narrower than our G₀W₀'s and 3.8 narrower than one measured band gap, though 0.3 above one edge of absorption."}, "notes": ["Coordinates of k are in the reciprocal axes of the conventional cell."], "values": {"band_gap_eV": 5.5, "gap_type": "direct", "valence_top_at": "zone-boundary point k = (1, 0, 0)", "conduction_bottom_at": "zone-boundary point k = (1, 0, 0)", "least_direct_gap_eV": 5.5, "band_gap_with_spin_orbit_eV": 5.5}, "structure": {"cell": {"a": 13.864, "b": 8.218, "c": 13.059, "beta": 114.98}, "sites": [["C", "8f", 0.0182, 0.0261, 0.3801], ["C", "8f", 0.0685, 0.1385, 0.9059], ["C", "8f", 0.0896, 0.1689, 0.4305], ["C", "8f", 0.1998, 0.3941, 0.2376], ["H", "8f", 0.0098, 0.2346, 0.8694], ["H", "8f", 0.0485, 0.283, 0.397], ["H", "8f", 0.1113, 0.1548, 0.9972], ["H", "8f", 0.1286, 0.145, 0.8724], ["H", "8f", 0.1158, 0.1665, 0.5222], ["H", "8f", 0.1615, 0.1592, 0.4161], ["H", "8f", 0.1554, 0.282, 0.2291], ["H", "8f", 0.2147, 0.1224, 0.7285], ["O", "8f", 0.0771, 0.0438, 0.1785], ["Cl", "8f", 0.158, 0.4808, 0.1006], ["Cl", "8f", 0.1739, 0.4717, 0.8299]], "relaxed_in": "r²SCAN+rVV10", "starting_structure": "a measured one from the Crystallography Open Database"}, "ground_state": {"method": "r²SCAN+rVV10", "program": "dft", "energy_above_hull_meV_per_atom": 156, "band_gap_eV": 4.13, "magnetic_order": "none"}, "notes_on_the_results": {"notes": ["Spin–orbit coupling doesn't change the gap in r²SCAN on this structure, and so is taken not to change HSE06's.", "The remaining notes are on the crystal's structure and ground state.", "Its volume ends 9% smaller and its cell's c ends 6% shorter than in the measured structure from which it began. The calculation leaves out thermal and zero-point expansion."]}, "run_times": {"this_property": ["HSE06 single point with band energies (60 atoms, 15 k-points, bands at 5 k-points): 25 s on 32 vCPUs (Intel Xeon).", "r²SCAN single point, 2 runs (60 atoms): 4 s (15 k-points) and 19 s (60 k-points) on 16 vCPUs.", "r²SCAN single point with band energies, 2 runs (60 atoms, 15 k-points): 14 s (bands at 59 k-points) and 15 s (bands at 28 k-points) on 16 vCPUs.", "r²SCAN+SOC single point with band energies (60 atoms, 15 k-points, with a search for the band edges over many further k-points): 20 s on 16 vCPUs (AMD EPYC).", "Together these used 33 vCPU-minutes.", "Of these, the runs added for a study of the band edges with spin–orbit coupling (methods run: r²SCAN, r²SCAN+SOC) used 19 vCPU-minutes.", "A calculation may also rest on runs that weren't added for it."]}}